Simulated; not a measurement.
{"film": "amorphous InGaZnO₄", "defect": "none", "method": "Plane-wave PAW DFT in VASP 6.6.1, with the potentials In_d, Ga_d_GW, Zn, O and H, at 450 eV, in a periodic amorphous cell of about 72 metal atoms, made self-consistent at the one k-point (¼, ¼, ¼). Each run begins with a rough one in PBEsol, which in a charged cell gives a BRMIX warning, as it starts from neutral atoms. Every run is a single point at a structure that r²SCAN relaxed in our DFT code, in a cell that a learned potential had quenched. r²SCAN and LAK are meta-GGAs, and HSE06 is a screened hybrid. A quadrupole coupling, as NMR sees it, is C_Q = eQV_zz/h, where V_zz is the largest principal value in size of the electric field gradient at the nucleus, with the atoms at rest and no spin. η is that tensor's asymmetry, from 0 to 1, and near 1 the sign of C_Q means little. Q is 2.85783 for ²H, −25.58 for ¹⁷O, 772 for ¹¹⁵In, 107 for ⁷¹Ga and 122 for ⁶⁷Zn, in mb (Pyykkö, Mol. Phys. 116, 1328, 2018), the last good to 8%. The cores are frozen, so their polarisation is left out. Semicore r²SCAN frees the s and p shells under the metals' d shells, with their _sv_GW potentials at 520 eV. In, Ga and Zn count as bonded to O within 2.65, 2.35 and 2.5 Å, and to H within 2.45, 2.2 and 2.25, and H to O within 1.3.", "film's_making": "The film is modelled by 8 cubic, periodic and stoichiometric cells of 168 atoms, with no surface and no hydrogen of their own. A learned potential cooled each from a melt, at 10 K/ps from 1,900 to 700 K, at no pressure. r²SCAN relaxed the cells to zero pressure, though a cube keeps a shear stress of about 1 GPa, and aged them: it put a vacancy (neutral, and +2) or a proton at each O, or a hydride beside each metal atom, relaxed, undid that and relaxed again, and kept any form that was over 0.04 eV lower with no O–O or metal–metal bond. A wider search can still find lower ones. A sputtered or ALD film isn't made so, and its structure may differ.", "known_errors": "Against PySCF's r²SCAN with all electrons in 11 small molecules, the gradients at In, Ga and Zn were on average 10 to 12% too small with the usual potentials, and 2 to 4% with semicore ones, which free the next s and p shells. With either they were about 4% too small at O, and 3% too large at H. In four cells of amorphous InGaZnO₄, semicore potentials raised In's by 10%, Ga's by 9% and Zn's by 4%. No value here is corrected for that. In five defects' cells with the usual potentials, a cutoff of 600 eV or four k-points moved an element's in r²SCAN by under 1% on average. No larger cell was tried, and no second code has repeated a film.", "lab_check": "Against seven measured couplings of Zn, Ga and O in crystalline oxides and hydroxides, r²SCAN's median miss was 20%, which misses our bar of 15%, LAK's 20% and HSE06's 18%. r²SCAN's were 20 to 26% too small at three Ga, 43% at the one Zn, and up to 17% too large at three O. With semicore potentials, which we tried afterwards, its median miss was 18%. We found none at In or H, or in a film.", "series": "Quadrupole couplings: perfect cells of amorphous InGaZnO₄", "cell": {"name": "cell 7", "atoms": "In24 Ga24 Zn24 O96", "side_Å": 12.85, "film's_density_g/cm³": 5.84}, "¹¹⁵In": {"columns": "the atom (and its neighbours), its shortest and longest bonds in Å, C_Q in MHz in r²SCAN, LAK, HSE06 and semicore r²SCAN, and η in r²SCAN", "rows": ["0 (5 O) 2.08 2.31 170 168 179 197 0.14", "1 (5 O) 2.11 2.30 -135 -133 -144 -147 0.83", "2 (5 O) 2.04 2.60 -288 -287 -308 -323 0.55", "3 (5 O) 2.08 2.21 289 285 304 322 0.54", "4 (6 O) 2.13 2.20 191 188 201 213 0.20", "5 (5 O) 2.06 2.17 272 269 288 301 0.47", "6 (5 O) 2.07 2.18 171 167 179 191 0.71", "7 (6 O) 2.10 2.61 -226 -224 -238 -251 0.64", "8 (5 O) 2.09 2.24 -156 -154 -165 -173 0.44", "9 (5 O) 2.11 2.26 -96 -94 -99 -99 0.57", "10 (6 O) 2.05 2.37 -212 -210 -222 -222 0.47", "11 (6 O) 2.06 2.50 318 315 332 337 0.68", "12 (5 O) 2.07 2.26 -171 -168 -181 -188 0.24", "13 (4 O) 2.06 2.10 178 176 191 -199 0.99", "14 (6 O) 2.04 2.44 201 200 212 221 0.18", "15 (6 O) 2.07 2.35 -270 -270 -285 -284 0.66", "16 (6 O) 2.15 2.24 90 88 93 87 0.78", "17 (6 O) 2.12 2.35 204 202 214 240 0.68", "18 (7 O) 2.08 2.61 269 268 281 294 0.59", "19 (6 O) 2.08 2.45 311 309 326 341 0.28", "20 (5 O) 2.06 2.26 260 259 275 283 0.90", "21 (5 O) 2.02 2.63 44 -43 47 49 0.97", "22 (6 O) 2.12 2.59 -187 -183 -199 -210 0.78", "23 (5 O) 2.00 2.25 -144 -142 -154 -150 0.90"], "mean_size_of_C_Q_MHz": {"all": {"r²SCAN": 202, "LAK": 200, "HSE06": 213, "semicore r²SCAN": 222}, "the 12 with 5 O": {"r²SCAN": 183, "LAK": 181, "HSE06": 194, "semicore r²SCAN": 202}, "the 10 with 6 O": {"r²SCAN": 221, "LAK": 219, "HSE06": 232, "semicore r²SCAN": 241}}}, "⁷¹Ga": {"columns": "the atom (and its neighbours), its shortest and longest bonds in Å, C_Q in MHz in r²SCAN, LAK, HSE06 and semicore r²SCAN, and η in r²SCAN", "rows": ["24 (5 O) 1.85 2.05 16.3 16.4 17.1 18.0 0.86", "25 (5 O) 1.86 2.00 14.5 14.5 15.0 15.9 0.67", "26 (4 O) 1.82 1.87 15.4 15.2 15.8 16.6 0.97", "27 (4 O) 1.82 1.91 -15.8 -15.7 -16.5 -17.2 0.94", "28 (4 O) 1.82 1.87 7.2 7.1 7.5 8.0 0.55", "29 (4 O) 1.83 1.93 21.5 21.7 22.4 23.2 0.94", "30 (5 O) 1.86 2.14 19.4 19.8 20.2 21.0 0.14", "31 (5 O) 1.84 2.15 13.4 13.5 13.8 15.3 0.45", "32 (4 O) 1.83 1.87 -12.5 -12.5 -13.1 -14.1 0.69", "33 (4 O) 1.85 1.89 -9.8 -9.7 -10.1 -10.8 0.97", "34 (4 O) 1.81 1.86 -12.6 -12.5 -13.1 -13.4 0.84", "35 (6 O) 1.94 2.18 13.1 13.3 13.3 13.8 0.73", "36 (4 O) 1.83 1.90 -14.4 -14.4 -15.2 -15.9 0.62", "37 (4 O) 1.81 1.85 -15.7 -15.7 -16.4 -17.5 0.52", "38 (4 O) 1.80 1.89 -26.2 -26.2 -27.5 -28.0 0.57", "39 (4 O) 1.80 1.89 12.7 12.7 13.2 13.7 0.99", "40 (5 O) 1.89 1.99 -14.6 -14.7 -15.1 -16.1 0.58", "41 (5 O) 1.86 2.27 18.6 18.7 19.4 19.4 0.56", "42 (4 O) 1.81 1.88 8.9 9.0 9.2 9.9 0.73", "43 (4 O) 1.82 1.89 9.4 9.3 9.6 10.3 0.95", "44 (5 O) 1.88 2.04 -15.5 -15.6 -16.0 -16.8 0.11", "45 (5 O) 1.88 1.97 15.4 15.3 15.9 16.7 0.13", "46 (4 O) 1.82 1.84 -4.8 -4.8 -5.1 -5.6 0.54", "47 (4 O) 1.79 1.89 -17.9 -17.9 -18.5 -19.2 0.67"], "mean_size_of_C_Q_MHz": {"all": {"r²SCAN": 14.4, "LAK": 14.4, "HSE06": 15.0, "semicore r²SCAN": 15.7}, "the 15 with 4 O": {"r²SCAN": 13.6, "LAK": 13.6, "HSE06": 14.2, "semicore r²SCAN": 14.9}, "the 8 with 5 O": {"r²SCAN": 16.0, "LAK": 16.1, "HSE06": 16.6, "semicore r²SCAN": 17.4}}}, "⁶⁷Zn": {"columns": "the atom (and its neighbours), its shortest and longest bonds in Å, C_Q in MHz in r²SCAN, LAK, HSE06 and semicore r²SCAN, and η in r²SCAN", "rows": ["48 (5 O) 1.93 2.38 21.5 22.0 22.3 22.1 0.55", "49 (4 O) 1.92 2.02 -25.7 -25.9 -26.8 25.7 0.96", "50 (4 O) 1.87 2.04 -24.2 -24.3 -25.2 -24.4 0.88", "51 (4 O) 1.99 2.02 15.0 15.3 15.1 16.8 0.39", "52 (5 O) 1.97 2.20 24.7 25.4 24.8 25.7 0.06", "53 (4 O) 1.94 1.99 17.4 17.7 17.7 17.5 0.64", "54 (4 O) 1.94 2.02 -11.0 -11.2 -11.3 -12.2 0.68", "55 (6 O) 1.95 2.27 -18.8 -19.3 -19.3 -18.7 0.51", "56 (4 O) 1.96 2.07 23.5 24.0 23.8 24.5 0.30", "57 (5 O) 1.95 2.37 13.4 13.7 13.9 14.1 0.91", "58 (4 O) 1.86 2.11 -28.8 -29.1 -30.2 -29.6 0.78", "59 (5 O) 1.97 2.20 11.3 11.7 11.4 11.5 0.71", "60 (6 O) 2.03 2.38 21.2 21.9 21.6 22.2 0.77", "61 (4 O) 1.87 2.07 23.4 23.7 23.9 23.5 0.91", "62 (4 O) 1.90 2.08 17.3 17.5 17.7 17.8 0.62", "63 (5 O) 1.92 2.44 -27.5 -28.1 -28.7 -28.3 0.83", "64 (4 O) 1.95 2.01 20.6 21.0 20.8 22.1 0.63", "65 (4 O) 1.92 2.08 17.6 18.0 17.9 18.5 0.19", "66 (4 O) 1.85 2.17 -35.6 -35.8 -37.4 -37.1 0.92", "67 (4 O) 1.99 2.03 -13.2 -13.5 -13.9 -14.0 0.29", "68 (4 O) 1.93 2.05 28.4 29.0 28.8 30.0 0.24", "69 (4 O) 1.93 2.09 17.4 17.9 17.8 17.8 0.75", "70 (4 O) 1.88 2.12 30.7 31.1 31.3 31.3 0.73", "71 (4 O) 1.90 2.05 18.9 19.3 19.6 18.9 0.97"], "mean_size_of_C_Q_MHz": {"all": {"r²SCAN": 21.1, "LAK": 21.5, "HSE06": 21.7, "semicore r²SCAN": 21.8}, "the 17 with 4 O": {"r²SCAN": 21.7, "LAK": 22.0, "HSE06": 22.3, "semicore r²SCAN": 22.5}, "the 5 with 5 O": {"r²SCAN": 19.7, "LAK": 20.2, "HSE06": 20.2, "semicore r²SCAN": 20.3}}}, "¹⁷O": {"columns": "the atom (and its neighbours), its shortest and longest bonds in Å, C_Q in MHz in r²SCAN, LAK, HSE06 and semicore r²SCAN, and η in r²SCAN", "rows": ["72 (InGaZn) 1.83 2.12 5.18 4.78 5.45 5.19 0.30", "73 (In2GaZn) 1.86 2.20 -2.95 -2.79 -3.12 -2.95 0.70", "74 (In2Ga2) 1.96 2.17 1.35 1.28 1.40 1.36 0.34", "75 (InGaZn2) 1.97 2.16 -1.91 -1.78 -2.04 -1.92 0.64", "76 (In3) 2.06 2.13 4.79 4.33 5.08 4.79 0.91", "77 (In2GaZn) 1.87 2.35 -2.38 -2.22 -2.45 -2.37 0.81", "78 (InGaZn2) 1.84 2.29 -2.61 -2.47 -2.78 -2.62 0.73", "79 (Ga3) 1.88 1.94 6.16 5.80 6.36 6.18 0.26", "80 (InGaZn2) 1.90 2.21 1.75 1.71 1.82 1.74 0.42", "81 (In2Ga2) 1.82 2.61 3.33 3.11 3.47 3.34 0.27", "82 (GaZn2) 1.81 2.00 4.27 3.88 4.48 4.28 0.47", "83 (In2GaZn) 1.86 2.59 -2.25 -2.02 -2.48 -2.27 0.71", "84 (Ga3Zn) 1.86 2.17 3.91 3.79 4.00 3.92 0.95", "85 (InGaZn) 1.89 2.02 4.91 4.50 5.13 4.92 0.59", "86 (InGa2Zn) 1.88 2.29 -3.03 -2.91 -3.15 -3.04 0.59", "87 (In2Ga) 1.88 2.17 6.48 5.99 6.79 6.48 0.49", "88 (Ga2Zn) 1.81 1.94 4.67 4.33 4.87 4.69 0.53", "89 (In2Zn2) 1.93 2.25 1.84 1.77 1.88 1.82 0.42", "90 (InGa2) 1.82 2.16 5.16 4.74 5.44 5.18 0.38", "91 (GaZn3) 1.86 2.03 -2.74 -2.67 -2.80 -2.75 0.81", "92 (In3Ga) 1.89 2.50 -4.04 -3.92 -4.18 -4.02 0.75", "93 (InGa2) 1.84 2.22 5.05 4.69 5.28 5.05 0.64", "94 (InGa2) 1.82 2.23 -3.00 -2.86 -3.07 -3.00 0.86", "95 (InZn3) 2.01 2.30 2.95 2.73 3.10 2.94 0.75", "96 (In3Zn) 1.98 2.19 -2.98 -2.84 -3.13 -2.99 0.72", "97 (InGaZn2) 1.82 2.20 3.22 3.02 3.41 3.22 0.88", "98 (InGaZn2) 1.95 2.17 1.78 1.68 1.81 1.79 0.67", "99 (Ga3) 1.84 1.96 4.83 4.53 5.02 4.84 0.41", "100 (GaZn2) 1.83 1.98 2.62 2.43 2.72 2.62 0.72", "101 (InGaZn) 1.84 2.08 3.89 3.57 4.10 3.89 0.41", "102 (InGa2) 1.83 2.13 5.18 4.80 5.41 5.19 0.52", "103 (In2Ga) 1.86 2.19 4.72 4.40 4.96 4.73 0.25", "104 (In3Zn) 2.07 2.17 -1.94 -1.79 -2.06 -1.93 0.68", "105 (In2Zn) 2.01 2.06 3.16 2.93 3.35 3.17 0.18", "106 (In2Ga) 1.79 2.18 3.60 3.35 3.79 3.59 0.61", "107 (In2GaZn) 1.91 2.44 -3.54 -3.38 -3.71 -3.54 0.47", "108 (InGaZn2) 1.91 2.35 -1.25 -1.21 -1.25 -1.24 0.69", "109 (In2GaZn) 1.96 2.20 -3.20 -3.04 -3.35 -3.18 0.07", "110 (InGaZn2) 1.83 2.61 -3.68 -3.56 -3.81 -3.69 0.75", "111 (Ga2Zn) 1.84 1.98 6.10 5.74 6.27 6.11 0.50", "112 (InGaZn2) 1.88 2.44 -2.13 2.09 -2.22 -2.14 0.97", "113 (In2GaZn) 1.89 2.22 -3.46 -3.23 -3.61 -3.44 0.75", "114 (InGa2Zn) 1.88 2.18 -3.16 -3.01 -3.31 -3.16 0.28", "115 (InZn2) 1.87 2.04 -3.14 -2.91 -3.38 -3.14 0.97", "116 (In2Ga) 1.93 2.18 4.33 4.11 4.45 4.33 0.14", "117 (InGaZn) 1.82 2.11 3.44 3.17 3.66 3.44 0.70", "118 (InGa2) 1.82 2.19 4.97 4.63 5.20 4.99 0.64", "119 (In2GaZn) 1.80 2.37 -3.53 -3.41 -3.60 -3.53 0.93", "120 (InGaZn2) 1.87 2.27 3.18 2.98 3.32 3.18 0.48", "121 (In2Zn2) 2.00 2.18 3.49 3.29 3.66 3.47 0.90", "122 (InGa2) 1.85 2.09 7.09 6.72 7.28 7.10 0.02", "123 (InGaZn2) 1.92 2.13 1.77 1.77 1.69 1.77 0.67", "124 (InGaZn2) 1.87 2.38 4.09 3.95 4.21 4.10 0.12", "125 (InGaZn) 1.88 2.13 4.26 4.01 4.43 4.28 0.49", "126 (In3Ga) 1.99 2.35 3.43 3.23 3.65 3.43 0.23", "127 (In3) 2.07 2.26 5.36 4.86 5.71 5.36 0.43", "128 (InGaZn2) 1.97 2.12 3.11 2.95 3.22 3.10 0.06", "129 (Ga2Zn) 1.82 1.94 3.76 3.49 3.93 3.77 0.46", "130 (InGaZn2) 1.92 2.26 -1.31 -1.23 -1.35 -1.32 0.59", "131 (In2GaZn) 1.86 2.35 3.41 3.16 3.60 3.41 0.64", "132 (In2GaZn) 1.91 2.60 -1.95 -1.86 -2.00 -1.94 0.85", "133 (InGa2Zn) 1.83 2.26 -2.45 -2.32 -2.51 -2.46 0.40", "134 (InZn2) 1.92 2.04 5.78 5.49 5.97 5.77 0.69", "135 (In2GaZn) 2.04 2.25 -2.44 -2.37 -2.50 -2.42 0.43", "136 (InGa2) 1.83 2.17 4.76 4.37 5.02 4.77 0.47", "137 (In2GaZn) 2.02 2.27 2.83 2.66 3.04 2.84 0.58", "138 (InGaZn2) 1.99 2.23 1.66 1.59 1.71 1.64 0.83", "139 (In2Zn) 1.95 2.08 4.74 4.35 5.01 4.74 0.67", "140 (In2Ga) 1.82 2.11 5.86 5.38 6.15 5.86 0.38", "141 (Ga2Zn) 1.84 1.91 4.38 4.05 4.57 4.38 0.47", "142 (InGaZn) 1.85 2.12 5.18 4.74 5.41 5.20 0.19", "143 (InGaZn2) 1.88 2.35 1.62 1.56 1.64 1.61 0.07", "144 (InGa2Zn) 1.83 2.45 4.33 4.09 4.45 4.33 0.91", "145 (In2Ga2) 1.88 2.63 -2.95 -2.82 -3.05 -2.97 0.71", "146 (In2GaZn) 1.96 2.18 -2.30 -2.11 -2.43 -2.27 0.79", "147 (Ga2Zn) 1.84 1.98 5.05 -4.73 5.23 5.07 0.96", "148 (InZn2) 1.88 2.00 4.96 4.59 5.18 4.96 0.11", "149 (InGaZn) 1.80 2.13 4.26 3.91 4.49 4.27 0.86", "150 (InGaZn2) 1.86 2.38 3.86 3.74 3.98 3.85 0.72", "151 (InGa2) 1.84 2.14 3.84 3.60 4.01 3.85 0.71", "152 (In2GaZn) 1.89 2.27 -1.64 -1.56 -1.71 -1.65 0.49", "153 (InGaZn) 1.81 2.10 -3.22 -3.07 -3.39 -3.23 0.93", "154 (In2Ga) 1.91 2.07 3.98 3.67 4.18 3.98 0.04", "155 (GaZn3) 1.84 2.27 2.15 2.00 2.28 2.16 0.64", "156 (InZn3) 1.94 2.13 1.25 1.17 -1.38 1.25 0.92", "157 (InGaZn2) 1.86 2.24 -1.14 -1.05 -1.20 -1.14 0.95", "158 (In2GaZn) 1.93 2.20 2.69 2.56 2.83 2.70 0.26", "159 (InGaZn) 1.85 2.11 5.85 5.36 6.12 5.85 0.70", "160 (InGaZn) 1.86 2.16 -4.27 -4.04 -4.44 -4.29 0.96", "161 (In2GaZn) 1.84 2.35 -2.62 -2.44 -2.74 -2.62 0.87", "162 (In2Zn) 1.85 2.09 3.60 3.33 3.79 3.61 0.59", "163 (In2GaZn) 1.89 2.37 -2.61 -2.49 -2.68 -2.62 0.65", "164 (In3Zn) 1.94 2.34 -2.50 -2.34 -2.63 -2.47 0.95", "165 (In2Zn2) 1.99 2.14 -2.73 -2.59 -2.86 -2.74 0.30", "166 (In2GaZn) 1.89 2.29 2.90 2.79 2.98 2.89 0.79", "167 (In2Ga) 1.85 2.13 5.21 4.75 5.49 5.22 0.30"], "mean_size_of_C_Q_MHz": {"all": {"r²SCAN": 3.52, "LAK": 3.3, "HSE06": 3.68, "semicore r²SCAN": 3.53}, "the 42 with 3 metals": {"r²SCAN": 4.64, "LAK": 4.31, "HSE06": 4.86, "semicore r²SCAN": 4.65}, "the 54 with 4 metals": {"r²SCAN": 2.65, "LAK": 2.52, "HSE06": 2.76, "semicore r²SCAN": 2.65}}}, "run_times": ["r²SCAN ground state, with core levels and field gradients, in VASP (168 atoms): 541 s on 16 vCPUs (AMD EPYC).", "LAK ground state, with core levels and field gradients, in VASP (168 atoms): 879 s on 16 vCPUs (AMD EPYC).", "HSE06 ground state, with core levels and field gradients, in VASP (168 atoms): 3,579 s on 16 vCPUs (AMD EPYC).", "semicore r²SCAN ground state, with core levels and field gradients, in VASP (168 atoms): 2,591 s on 16 vCPUs (Intel Xeon)."]}